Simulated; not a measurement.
{"formula": "ScAu2In", "space_group": "Fm-3m", "property": "surface energy and work function", "of": {"face": "(1 1 0)", "termination": "ScAu2In, with ScAu2In at 2.38 Å beneath it as cut"}, "method": {"name": "r²SCAN on a slab", "program": "dft", "known_error": "In our r²SCAN tests, work functions were 0.2 eV too low on average and up to 0.7 (37 faces of 16 crystals), and five elements' mean surface energies within 21% of measurement; compounds' are untested."}, "notes": ["The surface stress is rough: in our test on one face of a metal, it went from 0.8 to 1.9 N/m with the mesh and the thickness.", "The cut breaks 12.5 Au–Au (3.37 Å), 12.5 Au–In (2.92 Å), 12.5 Sc–Au (2.92 Å) and 12.5 Sc–In (3.37 Å) bonds per nm², for the two new faces together.", "The slab is bare and stoichiometric. A learned potential (PET-OMat) chose its cut and starting positions, from which r²SCAN relaxed it. A reconstruction may have been missed, and no other thickness was tried.", "The values leave out spin–orbit coupling."], "structure": {"cell": {"a": 6.738}, "sites": [["Sc", "4a", 0, 0, 0], ["Au", "8c", 0.25, 0.25, 0.25], ["In", "4b", 0.5, 0.5, 0.5]], "relaxed_in": "r²SCAN", "starting_structure": "a measured one from the Crystallography Open Database", "slab": {"atoms": 28, "thickness_A": 16.7, "surface_cell": {"a": 4.76, "b": 6.74, "gamma": 90.0}}}, "values": {"surface_energy_J_per_m2": 1.06, "work_function_eV": 4.23, "tensile_surface_stress_averaged_over_directions_N_per_m": 2.2, "outer_atoms_move_out_from_slab_middle_A": {"Sc": -0.08, "Au": -0.02, "In": 0.15}}, "ground_state": {"method": "r²SCAN", "program": "dft", "energy_above_hull_meV_per_atom": 17, "magnetic_order": "none"}, "run_times": {"this_property": ["The learned potential PET-OMat, first guess at the structure, which DFT may not use (4 atoms): 13 s on 4 vCPUs (Intel Xeon).", "The learned potential PET-OMat, screening and relaxations of candidate slabs, 3 runs (at most 112 atoms): from 31 s (1 face) to 82 s (8 faces) on 16 vCPUs, summing to 2.7 min.", "r²SCAN relaxation in a fixed cell (28 atoms, 48 k-points, cell with vacuum, 4 steps): 2.0 min on 4 vCPUs (Intel Xeon Platinum 8488C).", "r²SCAN relaxation in a fixed cell, 4 runs (cell with vacuum): from 18 s (16 atoms, 64 k-points, 5 steps) to 41 s (32 atoms, 40 k-points, 4 steps) on 16 vCPUs (AMD EPYC), summing to 1.9 min.", "r²SCAN single point, 4 runs: from 28 s (4 atoms, 2,448 k-points) to 82 s (28 atoms, 108 k-points, cell with vacuum) on 4 vCPUs (AMD EPYC), summing to 3.1 min.", "r²SCAN single point, 5 runs: from 21 s (16 atoms, 144 k-points, cell with vacuum) to 51 s (32 atoms, 84 k-points, cell with vacuum) on 16 vCPUs (AMD EPYC), summing to 2.8 min.", "Together these used 2.3 vCPU-hours.", "These runs were for 5 cuts of its faces together."]}}